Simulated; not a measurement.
{"formula": "TaMnPt2", "space_group": "I4/mmm", "property": "magnetic moments under pressure", "method": {"name": "r²SCAN, from cells of slightly less and more volume with the shape and atoms relaxed, at 0 K", "program": "dft", "known_error": "In our tests of r²SCAN on three strongly magnetic metals, the net moment's fall with pressure was within 12% of the measured one in two of them, but three times too small in YFe₂, and in 29 crystals whose d ln m/d ln V was 1 or more, another meta-GGA found no magnetic order in half, and typically differed by a factor of two in the rest."}, "notes": ["The values leave out spin–orbit coupling.", "The remaining notes are on the crystal's structure and ground state.", "r²SCAN can give a metal moments that are too large, or that the real one lacks, and can choose the wrong order."], "values": {"log_moment_slope_with_log_volume": 0.97, "hydrostatic_bulk_modulus_GPa": 225}, "structure": {"cell": {"a": 3.935, "c": 7.873}, "sites": [["Ta", "2a", 0, 0, 0], ["Mn", "2b", 0, 0, 0.5], ["Pt", "4d", 0, 0.5, 0.25]], "relaxed_in": "r²SCAN", "starting_structure": "a calculated one from the Alexandria database"}, "ground_state": {"method": "r²SCAN", "program": "dft", "energy_above_hull_meV_per_atom": 37, "magnetic_order": "antiferromagnetic"}, "notes_on_the_results": {"notes": ["With 2% less and more volume (steps of 0.02 in ln V), and the shape and atoms relaxed, in the same magnetic order, the pressure changes by +4.72 and −4.27 GPa, which is a bulk modulus of 225 GPa. Each 1% of volume changes a by 0.38% and c by 0.24%.", "The integral of the spin density's size, which is 1.14 μB per atom, changes by −1.95% when squeezed and by +1.94% when stretched, so d ln m/d ln V is 0.97."]}, "run_times": {"this_property": ["r²SCAN relaxation in a fixed cell, 5 runs (8 atoms, 810 k-points, spin-polarised, 1 step): 11 to 16 s each on 16 vCPUs (AMD EPYC), summing to 66 s."]}}